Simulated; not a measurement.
{"property": "XPS core-level shifts at a defect", "host": "Hf₀.₅Zr₀.₅O₂ in hafnia's polar orthorhombic form, with Hf and Zr in alternate (001) planes", "formula": "HfZrO4", "space_group": "Pc", "defect": "Sr on a site of Hf next to an interstitial H", "symbol": "Sr_Hf–H_i(-3)", "charge": -3, "series": ["Core-level shifts of Sr in Hf₀.₅Zr₀.₅O₂ in hafnia's polar orthorhombic form, with Hf and Zr in alternate (001) planes", "Core-level shifts of the host's atoms around a guest on a site of Hf next to an interstitial H in Hf₀.₅Zr₀.₅O₂ in hafnia's polar orthorhombic form, with Hf and Zr in alternate (001) planes"], "method": "Every value is calculated by DFT, and not measured, in the plane-wave PAW program VASP 6.6.1. The cell has 144 sites, on a lattice from r²SCAN in our DFT code, with one mean-value k-point, a cutoff of 410 eV and the PAW files H, Hf_sv_GW, O, Sr_sv and Zr_sv. The start is the lowest state of this charge in an earlier search of many sites, shapes and spins, in r²SCAN and HSE06. Its relaxation is in the meta-GGA r²SCAN, as a closed shell. That state's bonds, charges and core levels are used to choose at most three atoms, within 5.5 Å of the defect. On that structure, r²SCAN, the screened hybrid HSE06 and the GGA PBEsol give each one's binding energy as the difference of two total energies (ΔSCF), without and with a whole core hole. Its electron leaves the cell, the valence electrons relax, and the atoms and the other core electrons are held. The hole has no spin, and there is no spin–orbit coupling. Such an energy holds a constant of the PAW file, so only its shift is given, from a reference in the same supercell. Our own code aligns each cell with the perfect one by its far atoms' core levels, and takes out the potential of a charged defect's images, as Kumagai and Oba's point charges (Phys. Rev. B 89, 195205) in the crystal's calculated static permittivity. Bader charges are from critic2, with the smooth valence density summed in the whole density's basins, so they can differ from all-electron ones. The warm-ups start from neutral atoms' density, which in a charged cell draws a harmless warning from VASP's mixer (BRMIX).", "definitions": "A positive shift is to a higher binding energy. It's that between two peaks of one sample, with one Fermi level, in the limit of few defects. A defect that moves the Fermi level also moves all the peaks together, which isn't counted. A charged defect's own potential is counted, with no screening by free carriers or by a nearby defect of the other sign. The initial-state part is from the Kohn–Sham core level in the ground state, and the screening part is the rest, which is negative where the electrons screen the hole better than at the reference. The final state is the one that an SCF with a closed shell reached, and there are no satellites, widths or intensities. Few atoms lie beside a dilute defect, so a shift doesn't show that its peak could be seen. A small v is a vacancy.", "lab_check": "This method missed its lab check, whose mark was a mean miss of 25%. On 36 shifts of a host's atom with one or two known bonds changed, r²SCAN's mean miss was 0.63 eV, or 56% of the measured shifts' mean size (59% in HSE06 and 52% in PBEsol). Of the 34 that were measured at 0.3 eV or more, it gave 33 the right sign and 1 almost no shift, but it gave the smaller shift of Si–H in silicon the wrong sign. All are lines of O, C, Si, Ge or As, so no metal's line was checked, and none was measured at a lone defect in a bulk crystal. They are of the same bond at a surface, at an interface or in a film, where its strain, screening and charge differ. Our shift was too large in 13 of the 14 where our defect was charged (mostly O–H), and too small in 15 of the 22 where it was neutral. On 6 shifts between two forms of a guest, mostly in heavily doped or implanted samples, r²SCAN's mean miss was 2.55 eV (89%), with every sign right. Most of that miss is from two shifts in SiO₂ between forms of opposite charge, which it made about 2.5 times too large.", "known_error": "In our tests in r²SCAN, a cell about twice as large moved 35 shifts at 16 charged defects by a mean 0.02 eV (1.5% of their mean size) and at most 0.08, and 12 shifts at 6 neutral ones by a mean 0.04 eV (6%) and at most 0.15, at a deep defect in silicon. A cutoff of 600 eV with harder PAW files for the light elements moved 20 shifts by a mean 0.01 eV (0.7%). Like atoms' core levels in the perfect cells differ by up to 0.04 eV, and mostly by under 0.01, so a shift of under 0.1 eV means little. Searching 61 defects again, with three times the random moves, found a lower state at 7 of their 183 stable charges (4%).", "notes": ["H has no core level.", "In our tests on a few gas molecules, this PAW file for Hf, with its frozen core, made Hf 4f shifts from the HfO₂ molecule's line about 0.3 eV (19%) larger than all-electron ΔSCF's in PySCF."], "lines": [{"line": "Sr 3d", "atom": "Sr2", "which": "the defect's own Sr", "neighbours_in_r²SCAN": "7 O at 2.34 to 2.51 Å and 1 H at 2.40 Å", "Bader_charge_in_r²SCAN_e": 1.57, "against": "the line of Sr_Hf(-2) in the same crystal", "shift_eV": {"r²SCAN": 0.11, "HSE06": 0.11, "PBEsol": 0.09}, "agreement_between_methods": "The three methods don't settle the sign, as at least one is within 0.1 eV of zero. They span 0.02 eV, or 19% of their mean size.", "parts_in_r²SCAN_eV": {"initial_state": 0.16, "screening": -0.05}, "alignment_and_images_included_in_r²SCAN_eV": -0.1, "reference_sites_in_r²SCAN": [{"neighbours": "8 O at 2.26 to 3.09 Å", "Bader_charge_e": 1.58}]}, {"line": "O 1s", "atom": "O6", "which": "the O whose bonds the defect changes most, or one of several such, which is on or near a site of its own, 2.3 Å from the nearest part of the defect", "neighbours_in_r²SCAN": "2 Zr at 2.04 to 2.23 Å, 1 Hf at 2.12 Å, 1 Sr at 2.36 Å and 2 O at 2.38 to 2.39 Å", "Bader_charge_in_r²SCAN_e": -1.32, "against": "the line of O on the same kind of site in the perfect crystal", "shift_eV": {"r²SCAN": -0.64, "HSE06": -0.64, "PBEsol": -0.57}, "shift_from_the_mean_line_of_all_its_sites_eV": {"r²SCAN": -0.86, "HSE06": -0.88, "PBEsol": -0.8}, "agreement_between_methods": "The three methods agree on the sign. They span 0.07 eV, or 11% of their mean size.", "parts_in_r²SCAN_eV": {"initial_state": -0.62, "screening": -0.02}, "alignment_and_images_included_in_r²SCAN_eV": -0.42, "reference_sites_in_r²SCAN": [{"share": 0.25, "neighbours": "2 Hf at 2.12 to 2.24 Å and 2 Zr at 2.15 to 2.26 Å", "Bader_charge_e": -1.34, "shift_from_the_mean_eV": 0.21}, {"share": 0.25, "neighbours": "2 Hf at 2.13 to 2.25 Å and 2 Zr at 2.13 to 2.26 Å", "Bader_charge_e": -1.34, "shift_from_the_mean_eV": 0.23}, {"is_this_atom's": true, "share": 0.25, "neighbours": "2 Hf at 2.04 to 2.13 Å and 1 Zr at 2.17 Å", "Bader_charge_e": -1.32, "shift_from_the_mean_eV": -0.22}, {"share": 0.25, "neighbours": "2 Zr at 2.04 to 2.16 Å and 1 Hf at 2.13 Å", "Bader_charge_e": -1.32, "shift_from_the_mean_eV": -0.22}]}, {"line": "Hf 4f", "atom": "Hf4", "which": "the Hf whose bonds the defect changes most, or one of several such, which is on or near a site of its own, 2.1 Å from the nearest part of the defect", "neighbours_in_r²SCAN": "1 H at 2.06 Å and 7 O at 2.10 to 2.35 Å", "Bader_charge_in_r²SCAN_e": 2.59, "against": "the line of Hf in the perfect crystal", "shift_eV": {"r²SCAN": -0.5, "HSE06": -0.53, "PBEsol": -0.5}, "agreement_between_methods": "The three methods agree on the sign. They span 0.03 eV, or 6% of their mean size.", "parts_in_r²SCAN_eV": {"initial_state": -0.37, "screening": -0.13}, "alignment_and_images_included_in_r²SCAN_eV": -0.41, "reference_sites_in_r²SCAN": [{"neighbours": "7 O at 2.04 to 2.25 Å", "Bader_charge_e": 2.66}]}], "structure_in_r²SCAN": {"shape": "One H lies between the sites, with 1 Zr at 2.02 Å, 1 Hf at 2.06 Å, 4 O at 2.21 to 2.32 Å and 1 Sr at 2.40 Å. One Sr lies on a 7-fold site of Hf, with 7 O at 2.34 to 2.51 Å and 1 H at 2.40 Å. Those two atoms are 2.40 Å apart. Of the host's other atoms, these have drawn together: Zr–O from 3.23 to 2.23 Å.", "largest_force_eV_per_Å": 0.03, "triplet_above_the_closed_shell_at_this_structure_and_k_point_eV": 4.2, "nearest_and_most_shifted_atoms": {"columns": "atom, x, y and z (Å from the defect's middle), Bader charge (e), and initial-state shift (eV; Hf 4f, O 1s, Sr 3d and Zr 3d) from its own site in the perfect crystal, or for one of the defect's own atoms from its reference", "rows": ["H1 -0.213 -1.158 0.227 -0.55 –", "Sr2 0.213 1.158 -0.226 +1.57 +0.16", "Zr3 -0.061 -1.411 2.221 +2.58 -0.71", "Hf4 -2.209 -1.392 -0.221 +2.59 -0.37", "O5 -1.212 -2.956 1.030 -1.34 -0.54", "O6 -1.118 -0.210 -1.607 -1.32 -0.62", "O7 -1.870 -0.393 1.602 -1.32 -0.18", "O8 1.584 -2.418 0.982 -1.34 -0.27", "O9 -1.253 2.414 1.096 -1.33 -0.79", "O10 2.156 0.175 -1.159 -1.32 -0.78", "O11 0.849 0.341 1.978 -1.31 -0.78", "O12 1.493 2.792 -1.609 -1.35 -0.84", "O13 1.609 2.757 1.092 -1.33 -0.75", "O14 -1.412 2.485 -1.599 -1.32 -0.74", "O15 -1.234 -2.776 -1.540 -1.35 -0.29", "Hf16 0.292 -3.696 -0.289 +2.64 -0.35", "O17 -1.776 -0.302 -3.892 -1.30 -0.65"]}, "references": {"Sr_Hf(-2)": "One Sr lies on a 7-fold site of Hf, with 8 O at 2.26 to 3.09 Å."}, "primitive_cell_Å": ["0.0000 5.0511 0.0000", "-0.0077 0.0000 5.0781", "5.2654 0.0000 -0.0080"], "supercell_matrix": [[-2, 1, -1], [1, -2, -1], [-1, -2, 1]], "nearest_image_Å": 12.5}, "run_times": ["r²SCAN relaxation in VASP, with core levels and a triplet's single point, 2 runs (144 to 145 atoms): 789 to 1,385 s each on 16 vCPUs (AMD EPYC).", "r²SCAN relaxation of the perfect cell in VASP, with core levels (144 atoms): 748 s on 16 vCPUs (AMD EPYC).", "r²SCAN single point in VASP, and its Bader charges in critic2, 3 runs (144 to 145 atoms): 196 to 243 s each on 16 vCPUs (AMD EPYC, Intel Xeon).", "r²SCAN single points without a core hole and with each, in VASP, from a semilocal warm-up, 4 runs (144 to 145 atoms): 310 to 1,071 s each on 16 vCPUs (AMD EPYC, Intel Xeon).", "HSE06 single point without a core hole, in VASP, from a semilocal warm-up, 3 runs (144 to 145 atoms): 1,127 to 1,634 s each on 16 vCPUs (AMD EPYC, Intel Xeon).", "HSE06 single point with a core hole, in VASP, from a semilocal warm-up, 9 runs (144 to 145 atoms): 953 to 1,513 s each on 16 vCPUs (AMD EPYC, Intel Xeon).", "PBEsol single points without a core hole and with each, in VASP, from a semilocal warm-up, 4 runs (144 to 145 atoms): 208 to 747 s each on 16 vCPUs (AMD EPYC).", "PBEsol single point without a core hole, in VASP, from a semilocal warm-up (144 atoms): 122 s on 16 vCPUs (AMD EPYC)."]}